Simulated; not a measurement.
{"formula": "C6H20Br2N2O2", "space_group": "P-1", "property": "orbital make-up of the electronic states", "method": {"name": "r²SCAN+rVV10, with Löwdin's projections of the states", "program": "our DFT code", "known_error": "In our tests on 61 crystals, our DFT code and VASP agreed within 0.05 eV on a centre and 1 point on a share nine times in ten, but another choice of orbitals often changes a share by 10 to 60% of itself, and typically moves a centre by 0.1 eV, or by 0.3 for an early metal's d and 0.7 for a metal's p."}, "notes": ["Our DFT code projects the states on free atoms' orbitals, made orthogonal by Löwdin's method, and our own script averages over energy, so counts and shares are approximate.", "A shell's centre is the mean energy of the middle 80% of its filled states, over all its element's atoms, and its marks are the means around their 10% and 90% points. Its count includes its share of the bonds, so a formally empty shell has one too.", "Energies are from the valence-band top, and states are counted down to −12 eV. A shell may have gaps between its marks, so its centre is a mean and needn't be a level. Weight in a distant band can pull a mark far out, and the centre too.", "The shares of the highest filled and the lowest empty state are means over any states that are degenerate with them. Those within 0.3 eV can differ, since a flatter band nearby can outweigh that state.", "The rest of the states lies in shells that aren't named, such as most elements' outer s, or in no orbital, as between the atoms.", "These states are calculated without spin–orbit coupling, which would split Br 4p.", "The remaining notes are on the crystal's structure and ground state.", "In a crystal of molecules, the gap in r²SCAN+rVV10 was typically 35 to 45% narrower than by G₀W₀ in our tests."], "caution": "Some of these results are doubtful; see the notes after them.", "structure": {"cell": {"a": 6.272, "b": 6.739, "c": 7.058, "alpha": 71.04, "beta": 87.65, "gamma": 86.34}, "sites": [["C", "2i", 0.116, 0.4745, 0.3285], ["C", "2i", 0.1334, 0.2678, 0.8967], ["C", "2i", 0.2105, 0.3996, 0.5348], ["H", "2i", 0.0307, 0.3511, 0.2996], ["H", "2i", 0.0029, 0.2265, 1.0069], ["H", "2i", 0.0449, 0.7812, 0.3239], ["H", "2i", 0.2224, 0.3937, 0.9152], ["H", "2i", 0.2426, 0.5238, 0.2149], ["H", "2i", 0.2263, 0.9203, 0.5033], ["H", "2i", 0.2401, 0.1311, 0.9063], ["H", "2i", 0.2994, 0.5208, 0.564], ["H", "2i", 0.3161, 0.2602, 0.5508], ["H", "2i", 0.3104, 1.0245, 0.2885], ["O", "2i", 0.1815, 0.9648, 0.3632], ["N", "2i", 0.0396, 0.3423, 0.6938], ["Br", "2i", 0.3867, 0.7922, 0.8042]], "relaxed_in": "r²SCAN+rVV10", "starting_structure": "a measured one from the Crystallography Open Database"}, "values": {"filled_shells": {"C 2p": {"electrons_per_atom": 3.0, "centre_eV": -5.34, "lower_mark_eV": -8.3, "upper_mark_eV": -3.6}, "H 1s": {"electrons_per_atom": 0.6, "centre_eV": -5.61, "lower_mark_eV": -9.7, "upper_mark_eV": -3.6}, "O 2p": {"electrons_per_atom": 5.0, "centre_eV": -4.17, "lower_mark_eV": -7.5, "upper_mark_eV": -1.6}, "N 2p": {"electrons_per_atom": 3.0, "centre_eV": -6.76, "lower_mark_eV": -10.6, "upper_mark_eV": -3.4}, "Br 4p": {"electrons_per_atom": 5.7, "centre_eV": -0.34, "lower_mark_eV": -0.9, "upper_mark_eV": -0.1}}, "shares_within_0.3_eV_of_the_valence_band_top_percent": {"Br 4p": 92, "C 2p": 3, "O 2p": 3, "H 1s": 1, "the rest": 1}, "shares_within_0.3_eV_of_the_conduction_band_bottom_percent": {"H 1s": 46, "C 2p": 12, "Br 4p": 1, "O 2p": 1, "N 2p": 1, "the rest": 38}, "shares_of_the_highest_filled_state_percent": {"Br 4p": 94, "C 2p": 3, "O 2p": 2, "H 1s": 1, "the rest": 1}, "shares_of_the_lowest_empty_state_percent": {"H 1s": 48, "C 2p": 11, "O 2p": 1, "N 2p": 1, "Br 4p": 1, "the rest": 38}}, "ground_state": {"method": "r²SCAN+rVV10", "program": "our DFT code", "energy_above_hull_meV_per_atom": 100, "magnetic_order": "none"}, "notes_on_the_results": {"notes": ["What a shell has below the lowest energy that is counted, as in the 2s bands of N, O and F, is left out, so its count can be short. That limit may run through a band here, so the marks and centres of N 2p may depend on it.", "The remaining notes are on the crystal's structure and ground state.", "Its volume ends 7% smaller than in the measured structure from which it began. The calculation leaves out thermal and zero-point expansion."]}, "run_times": {"this_property": ["Our DFT code, r²SCAN+rVV10 single point with density of states (32 atoms, 4×4×4 k-mesh, 9×9×9 k-mesh for the density of states): 44 s on 16 vCPUs (AMD EPYC)."]}}